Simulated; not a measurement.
{"material": "PbI₂ on Sb₂Te₂Se", "family": "stacked monolayers of unlike semiconductors", "design": {"first": "Sb2Te2Se", "second": "PbI2"}, "what": "The band offsets of one monolayer on another. The barrier for an electron is the second sheet's conduction edge less the first's, and for a hole the first's valence edge less the second's. Where a sheet's two faces are of different elements, the one named last faces the other sheet. A polar sheet's free structure may be given either way up. No sheet's stability was tested. Structures are Cartesian, in Å.", "method": "The programs are VASP 6.6.1 (our patched build r9) and our DFT code, both without spin polarisation. Each free sheet is relaxed in r²SCAN+rVV10 in VASP, within its structure type, after a rough relaxation in PBEsol. Its band edges against the vacuum are from HSE06 in VASP, plus a shift by spin–orbit coupling. Its r²SCAN edges, which are given for comparison, are also VASP's, without the coupling. For Sb₂Te₂Se, the spin–orbit shift is from r²SCAN in VASP. For PbI₂, the spin–orbit shift is the difference between HSE06's bands with and without the coupling, in our DFT code. That sheet's bands are then interpolated onto a finer k-mesh, with the help of r²SCAN's bands with the coupling, also from our DFT code. A slightly strained common cell gives the spacing, the binding and the dipole that joining makes, which is added to the offsets. The stack is relaxed in r²SCAN+rVV10 in VASP, with no dipole correction, and then in our DFT code, with a dipole correction, to forces of 0.03 eV/Å. Its binding and dipole are from single points in r²SCAN+rVV10 in our DFT code, with a dipole correction and without spin–orbit coupling. The common cell stands for a twisted or incommensurate stack, on which the spacing and binding depend. The sheets' mixing of states and screening of each other are left out, as are excitons, and an alloy is one ordered cell. The check against measurements used only VASP, with spin–orbit shifts from r²SCAN, so the steps in our DFT code are untested against measurement.", "check_against_measurements": {"summary": "No barrier for electrons was scored against a measurement in this family. Five between dichalcogenides of Mo, W or Pt were missed by 0.07 eV on average (Baranowski 2017, Li 2021, Catanzaro 2023, Zhao 2024, Zhang 2025). The one that was found for another sheet, from MoS₂ into BN, is converted from two measurements for holes that disagree (Xing 2020, Huberich 2026), and the calculation is 1.3 eV under their mean. The barrier for holes failed its check, mostly through doubtful measurements that it missed by up to 2.8 eV, as from WSe₂ into SnS₂ (Zribi 2019). It was 0.4 to 0.5 eV too small into BN from three dichalcogenides (Ulstrup 2019, Sushko 2020, Magorrian 2022), and 0.4 too large from MoSe₂ into PbI₂ (Xiao 2020). From WS₂ into GaS it is 0.97 eV, against 0.58 for stoichiometric GaS and 0.92 for a sulphur-poor film (Lu 2021). The least change below is a guess from those misses. No binding energy was checked.", "properties": {"barrier for electrons": {"bar": "unchecked", "least_change_taken_as_resolved": "0.6 eV"}}, "failed": {"barrier for holes": "an error in a change of 1.12 eV, against a bar of 0.35 and 1.07 for predicting no change, mostly through three doubtful measurements among nine"}}, "caution": "Some of these results are doubtful; see the notes after them.", "first": {"name": "Sb2Te2Se", "formula": "Sb2Te2Se", "structure_type": "five planes, like Bi₂Te₃", "edges_against_the_facing_vacuum_eV": {"r2SCAN": {"valence": -5.104, "conduction": -4.239}, "HSE06": {"valence": -5.261, "conduction": -4.224}, "HSE06_with_spin_orbit_shift": {"valence": -5.204, "conduction": -4.442}}, "edges_in_this_cell's_zone": ["0.13 Å⁻¹ from Γ", "Γ"], "gap_eV": 0.762, "least_direct_gap_eV": 0.949, "vacuum_rise_from_far_to_facing_side_eV": 0.0, "before_relaxing": {"symbols": ["Te", "Sb", "Se", "Sb", "Te"], "cell": [[4.245, 0.0, 0.0], [-2.1225, 3.676278, 0.0], [0.0, 0.0, 18.845763]], "positions": [[0.0, 0.0, 7.0], [0.0, 2.450852, 8.415], [2.1225, 1.225426, 9.422881], [0.0, 0.0, 10.430763], [0.0, 2.450852, 11.845763]]}, "relaxed": {"symbols": ["Te", "Sb", "Se", "Sb", "Te"], "cell": [[4.186684, 0.0, 0.0], [-2.093342, 3.625775, 0.0], [0.0, 0.0, 21.052656]], "positions": [[0.0, 0.0, 7.0], [0.0, 2.417183, 8.733736], [2.093342, 1.208592, 10.526328], [-0.0, 0.0, 12.31892], [0.0, 2.417183, 14.052656]]}}, "second": {"name": "PbI2", "formula": "PbI2", "structure_type": "octahedra, like CdI₂", "edges_against_the_facing_vacuum_eV": {"r2SCAN": {"valence": -6.648, "conduction": -3.652}, "HSE06": {"valence": -6.923, "conduction": -3.611}, "HSE06_with_spin_orbit_shift": {"valence": -6.747, "conduction": -4.297}}, "edges_in_this_cell's_zone": ["0.29 Å⁻¹ from Γ", "Γ"], "gap_eV": 2.45, "least_direct_gap_eV": 2.702, "vacuum_rise_from_far_to_facing_side_eV": 0.0, "before_relaxing": {"symbols": ["I", "Pb", "I"], "cell": [[4.4902, 0.0, 0.0], [-2.2451, 3.888627, 0.0], [0.0, 0.0, 17.543427]], "positions": [[0.0, 2.592418, 7.0], [0.0, 0.0, 8.771713], [2.2451, 1.296209, 10.543427]]}, "relaxed": {"symbols": ["I", "Pb", "I"], "cell": [[4.564774, 0.0, 0.0], [-2.282387, 3.95321, 0.0], [0.0, 0.0, 17.767776]], "positions": [[-0.0, 2.635473, 7.0], [-0.0, 0.0, 8.883888], [2.282387, 1.317737, 10.767776]]}}, "alignment": "type I, with both carriers lowest in Sb₂Te₂Se", "barriers_from_first_into_second_eV": {"electron": 0.103, "hole": 1.585}, "stack": {"principal_strains": [[-0.019, -0.019], [0.0202, 0.0202]], "spacing_A": 3.678, "rigid_binding_meV_per_A2": 10.78, "rise_of_second_sheet_by_the_dipole_eV": -0.042, "before_relaxing": {"symbols": ["Te", "Sb", "Se", "Sb", "Te", "Te", "Sb", "Se", "Sb", "Te", "Te", "Sb", "Se", "Sb", "Te", "Te", "Sb", "Se", "Sb", "Te", "Te", "Sb", "Se", "Sb", "Te", "Te", "Sb", "Se", "Sb", "Te", "Te", "Sb", "Se", "Sb", "Te", "Te", "Sb", "Se", "Sb", "Te", "Te", "Sb", "Se", "Sb", "Te", "I", "Pb", "I", "I", "Pb", "I", "I", "Pb", "I", "I", "Pb", "I", "I", "Pb", "I", "I", "Pb", "I", "I", "Pb", "I"], "cell": [[12.321019, 0.0, 0.0], [-6.16051, 10.670316, 0.0], [0.0, 0.0, 28.447432]], "positions": [[0.0, 0.0, 7.0], [-0.0, 2.371181, 8.733736], [2.053503, 1.185591, 10.526328], [0.0, 0.0, 12.31892], [-0.0, 2.371181, 14.052656], [-2.053503, 3.556772, 7.0], [-2.053503, 5.927953, 8.733736], [-0.0, 4.742363, 10.526328], [-2.053503, 3.556772, 12.31892], [-2.053503, 5.927953, 14.052656], [-4.107006, 7.113544, 7.0], [-4.107006, 9.484725, 8.733736], [-2.053503, 8.299135, 10.526328], [-4.107006, 7.113544, 12.31892], [-4.107006, 9.484725, 14.052656], [4.107006, 0.0, 7.0], [4.107006, 2.371181, 8.733736], [6.16051, 1.185591, 10.526328], [4.107006, 0.0, 12.31892], [4.107006, 2.371181, 14.052656], [2.053503, 3.556772, 7.0], [2.053503, 5.927953, 8.733736], [4.107006, 4.742363, 10.526328], [2.053503, 3.556772, 12.31892], [2.053503, 5.927953, 14.052656], [-0.0, 7.113544, 7.0], [-0.0, 9.484725, 8.733736], [2.053503, 8.299135, 10.526328], [-0.0, 7.113544, 12.31892], [-0.0, 9.484725, 14.052656], [8.214013, 0.0, 7.0], [8.214013, 2.371181, 8.733736], [10.267516, 1.185591, 10.526328], [8.214013, 0.0, 12.31892], [8.214013, 2.371181, 14.052656], [6.160509, 3.556772, 7.0], [6.160509, 5.927953, 8.733736], [8.214013, 4.742363, 10.526328], [6.160509, 3.556772, 12.31892], [6.160509, 5.927953, 14.052656], [4.107006, 7.113544, 7.0], [4.107006, 9.484725, 8.733736], [6.160509, 8.299135, 10.526328], [4.107006, 7.113544, 12.31892], [4.107006, 9.484725, 14.052656], [5.590437, 1.186221, 21.447432], [8.230655, 1.694331, 19.563544], [6.470509, 3.726772, 17.679656], [4.710364, 5.759213, 21.447432], [7.350582, 6.267324, 19.563544], [5.590436, 8.299765, 17.679656], [1.190073, 2.710552, 21.447432], [3.830291, 3.218662, 19.563544], [2.070145, 5.251103, 17.679656], [3.830291, 10.332206, 21.447432], [0.31, 0.17, 19.563544], [10.870873, 2.202441, 17.679656], [0.31, 7.283544, 21.447432], [2.950218, 7.791654, 19.563544], [1.190072, 9.824096, 17.679656], [9.110728, 4.234882, 21.447432], [-0.570073, 4.742993, 19.563544], [-2.330219, 6.775434, 17.679656], [-4.090364, 8.807875, 21.447432], [-1.450146, 9.315985, 19.563544], [2.950218, 0.67811, 17.679656]]}, "relaxed": {"symbols": ["Te", "Sb", "Se", "Sb", "Te", "Te", "Sb", "Se", "Sb", "Te", "Te", "Sb", "Se", "Sb", "Te", "Te", "Sb", "Se", "Sb", "Te", "Te", "Sb", "Se", "Sb", "Te", "Te", "Sb", "Se", "Sb", "Te", "Te", "Sb", "Se", "Sb", "Te", "Te", "Sb", "Se", "Sb", "Te", "Te", "Sb", "Se", "Sb", "Te", "I", "Pb", "I", "I", "Pb", "I", "I", "Pb", "I", "I", "Pb", "I", "I", "Pb", "I", "I", "Pb", "I", "I", "Pb", "I"], "cell": [[12.321019, 0.0, 0.0], [-6.16051, 10.670316, 0.0], [0.0, 0.0, 28.583131]], "positions": [[0.02354, -0.013669, 7.007119], [0.026158, 2.352092, 8.774364], [2.06688, 1.173255, 10.604935], [0.0279, -0.014155, 12.446737], [0.052419, 2.366963, 14.196311], [-2.03483, 3.543154, 7.018811], [-2.031718, 5.912797, 8.772657], [0.025583, 4.717703, 10.601719], [-2.022485, 3.532379, 12.426872], [-2.011212, 5.893812, 14.166138], [-4.078962, 7.103483, 7.014122], [-4.084608, 9.473506, 8.776523], [-2.042846, 8.297336, 10.603291], [-4.083977, 7.097563, 12.437233], [-4.083664, 9.456565, 14.217724], [4.13433, -0.005615, 7.017174], [4.133448, 2.359145, 8.786577], [6.174126, 1.175933, 10.610934], [4.122133, -0.012686, 12.44155], [4.134396, 2.36925, 14.212813], [2.076507, 3.541937, 7.01584], [2.083611, 5.915767, 8.768669], [4.145741, 4.739939, 10.608141], [2.087228, 3.545133, 12.418664], [2.074444, 5.9376, 14.153331], [0.026734, 7.102966, 7.015246], [0.022007, 9.47742, 8.776428], [2.085633, 8.291025, 10.603305], [0.021861, 7.100437, 12.384066], [0.002035, 9.454202, 14.178049], [8.240131, -0.012823, 7.020223], [8.238629, 2.35617, 8.789921], [10.294463, 1.152263, 10.606105], [8.233963, -0.010059, 12.441093], [8.24529, 2.353516, 14.218618], [6.187271, 3.542894, 7.027637], [6.189298, 5.91662, 8.784498], [8.246907, 4.725524, 10.610473], [6.188622, 3.546473, 12.463229], [6.183191, 5.921849, 14.214641], [4.13843, 7.094845, 7.014433], [4.13649, 9.474, 8.776912], [6.197935, 8.294356, 10.603807], [4.137011, 7.112234, 12.423693], [4.114849, 9.48427, 14.20704], [5.537509, 1.207176, 21.585982], [8.173389, 1.737312, 19.740582], [6.404033, 3.731309, 17.869808], [4.66047, 5.784684, 21.543567], [7.282507, 6.291353, 19.695965], [5.546145, 8.278061, 17.815648], [1.100889, 2.686033, 21.509313], [3.784834, 3.218844, 19.733238], [2.002932, 5.220089, 17.933152], [3.823868, 10.344947, 21.503779], [0.250269, 0.194415, 19.612335], [10.742657, 2.268134, 17.856608], [0.272718, 7.322218, 21.527622], [2.917101, 7.80965, 19.69762], [1.184441, 9.880825, 17.899049], [9.038701, 4.289257, 21.569091], [-0.64913, 4.768091, 19.733288], [-2.386119, 6.847904, 17.909119], [-4.169818, 8.871068, 21.484908], [-1.490193, 9.36954, 19.713167], [2.932166, 0.7212, 17.836354]]}}, "notes_on_the_results": {"warnings": ["One barrier is too near zero for this method to settle the type of alignment."]}, "run_times": ["HSE06 bands of a free sheet in our DFT code, on 12×12 k-points (3 atoms): 80 s on 16 vCPUs (Intel Xeon).", "HSE06 bands of a free sheet with spin–orbit coupling in our DFT code, on 12×12 k-points (3 atoms): 552 s on 16 vCPUs (Intel Xeon).", "r²SCAN bands of a free sheet with spin–orbit coupling in our DFT code, on 24×24 k-points (3 atoms): 36 s on 16 vCPUs (Intel Xeon).", "relaxation in r²SCAN+rVV10, in our DFT code (66 atoms): 164 s on 16 vCPUs (Intel Xeon).", "single point in r²SCAN+rVV10, in our DFT code, 2 runs (45 to 66 atoms): 22 to 30 s each on 16 vCPUs (AMD EPYC).", "single point in r²SCAN+rVV10, in our DFT code (21 atoms): 19 s on 8 vCPUs (AMD EPYC)."]}